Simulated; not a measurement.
{"formula": "SrAgP", "space_group": "P6_3/mmc", "property": "self-trapping of a carrier as a small polaron", "of": {"carrier": "electron"}, "method": {"name": "r²SCAN supercell at one k-point, searched from several distortions in PBEsol, with the carrier's self-interaction avoided by taking its energy from an orbital of the distorted, neutral cell and its forces from a run with a twentieth of it", "program": "VASP 6.6.1, with our DFT code for the permittivities", "known_error": "In 34 cases in oxides and halides, of which only three were free holes, it agreed with measurement on whether a carrier traps itself."}, "notes": ["A starting distortion around a single atom was calculated for Sr and Ag, and for no other element."], "values": {"trapping_energy_eV": 0.0}, "structure": {"cell": {"a": 4.407, "c": 8.321}, "sites": [["Sr", "2a", 0, 0, 0], ["Ag", "2c", "1/3", "2/3", 0.25], ["P", "2d", "1/3", "2/3", 0.75]], "relaxed_in": "r²SCAN", "starting_structure": "a measured one from the Crystallography Open Database"}, "ground_state": {"method": "r²SCAN", "program": "our DFT code", "energy_above_hull_meV_per_atom": 0, "magnetic_order": "none"}, "notes_on_the_results": {"notes": ["The supercell has 48 atoms, and its images lie 11.3 Å apart. In that cell, at one mean-value k-point, away from Γ, VASP relaxed three starting distortions with PBEsol, in which none bound the electron, and then the likeliest of them with r²SCAN. In r²SCAN, at that k-point, the undistorted cell's lowest empty orbital is 54% on Sr and 41% on Ag, counting only what lies within spheres about the atoms, which would miss much of it if it is s-like.", "No self-trapped electron was found. From the likeliest starting structure it spread too far to count as localised in both functionals, even when the forces that it exerts on the atoms were artificially increased. So the trapping energy is given as 0. A large polaron, wider than the cell, isn't ruled out.", "The remaining notes are on the crystal's structure and ground state.", "At its size, the gap in r²SCAN is typically 20 to 40% too narrow, by our tests, and can be under half the real one."]}, "run_times": {"this_property": ["Our DFT code, r²SCAN single point (6 atoms, 75 k-points): 5 s on 4 vCPUs (AMD EPYC).", "Our DFT code, r²SCAN DFPT Γ-point phonons, permittivity and Born charges with their ground state (6 atoms, 405 k-points, further k-points of its own for the field's response): 49 s on 16 vCPUs (AMD EPYC)."]}}